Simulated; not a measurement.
{"formula": "HoFe5P3", "space_group": "Pnma", "property": "Bader charges", "method": {"name": "r²SCAN, with Bader's analysis of the density", "program": "our DFT code", "known_error": "In our tests on ten compounds of lanthanides with 4f in the core, our DFT code's charge on the lanthanide was 0.03 to 0.08 e higher than VASP's, and no other element's differed by more."}, "notes": ["Sites are numbered by element in the order of the structure's list, and are given only where an element's atoms differ by 0.05 e or more.", "A Bader charge is not an oxidation state: in a salt it's usually smaller, and in an alloy it also counts how the atoms share the space.", "Our own script averages the atoms' charges, and gives any maximum of the density on a bond between two like atoms of a non-metal or metalloid to those atoms.", "Electrons between the atoms, as in an electride, count as an atom's unless the density has a maximum there.", "The remaining notes are on the crystal's structure and ground state.", "Ho is calculated as trivalent, with its 4f electrons held in the core, so their moment and levels are left out. Its PAW file is pslibrary's, regenerated with an added f projector that was set by agreement with VASP.", "r²SCAN puts the magnetic metals Cr, Fe and Co too low in energy beside many of their compounds, so one that has been made can seem unstable, most of all where that element is among its competing phases.", "r²SCAN can give a metal moments that are too large, or that the real one lacks, and can choose the wrong order."], "values": {"mean_charges_e": {"Ho": 1.6, "Fe": 0.41, "P": -1.22}, "charges_of_unlike_sites_e": {"Fe1": 0.37, "Fe2": 0.34, "Fe3": 0.34, "Fe4": 0.67, "Fe5": 0.35, "P1": -1.19, "P2": -1.21, "P3": -1.27}, "mean_basin_volumes_Å3": {"Ho": 14.2, "Fe": 10.9, "P": 16.6}}, "structure": {"cell": {"a": 12.261, "b": 3.613, "c": 10.719}, "sites": [["Ho", "4c", 0.2079, 0.25, 0.0869], ["Fe", "4c", 0.1832, 0.25, 0.7893], ["Fe", "4c", 0.19, 0.25, 0.3801], ["Fe", "4c", 0.435, 0.25, 0.9633], ["Fe", "4c", 0.4764, 0.25, 0.2203], ["Fe", "4c", 0.4962, 0.25, 0.5892], ["P", "4c", 0.1161, 0.25, 0.5878], ["P", "4c", 0.3784, 0.25, 0.7619], ["P", "4c", 0.3795, 0.25, 0.4121]], "relaxed_in": "r²SCAN", "starting_structure": "a calculated one from the Materials Project"}, "ground_state": {"method": "r²SCAN", "program": "our DFT code", "energy_above_hull_meV_per_atom": 11, "magnetic_order_without_4f_moments": "antiferromagnetic"}, "run_times": {"this_property": ["Our DFT code, r²SCAN single point with Bader charges (36 atoms, 180 k-points, spin-polarised): 2.9 min on 16 vCPUs (AMD EPYC)."]}}